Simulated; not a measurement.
{"formula": "MgPd4In", "space_group": "Cmmm", "property": "optical response and colour of a metal", "method": {"name": "r²SCAN", "program": "dft", "known_error": "In our tests on 21 metals, its reflectance near 633 nm missed the measured one by 4 percentage points in the median, but by 19 to 28 in copper, TiN and AuAl₂, and in an earlier test by 38 in VN."}, "notes": ["The spectrum is that of independent particles, without local fields or spin–orbit coupling. The free electrons' damping isn't calculated, but taken as 0.1 eV. The transitions between bands are smeared by 0.1 eV, and their lifetimes, which would smooth peaks and dips, are left out.", "A reflectance is a flat surface's at normal incidence, and the colour is that of its mirror reflection in daylight. They and ε are means over polarisations. The film is free-standing and has that mean ε, and the sunlight is AM1.5G. The sphere is far smaller than the wavelength, and a value for a range is a mean over photon energy.", "The lowest plasmon is taken as the first energy at which ε₁ rises through zero with an ε₂ under 2, or under 5 if that zero is sharp."], "values": {"unscreened_plasma_energy_of_free_electrons_eV": 6.44, "least_unscreened_plasma_energy_over_polarisations_eV": 6.14, "polarisation_of_plasmon_and_onset": "along b", "lowest_plasmon_eV": null, "interband_onset_eV": null, "reflectance_percent": {"450 nm": 49, "550 nm": 56, "633 nm": 62, "650 nm": 62}, "permittivity_at_633_nm": {"ε1": -7.6, "ε2": 12}, "interband_ε2": {"0.5 eV": 50, "0.75 eV": 23, "1 eV": 17, "1.25 eV": 14, "1.5 eV": 14, "2 eV": 11, "3 eV": 8.4, "5 eV": 5.4}, "plasmonic_quality_−ε1/ε2_at_633_nm": 0.65, "colour_CIELAB": {"L*": 80, "a*": 3, "b*": 8, "C*": 8}, "sunlight_absorbed_by_an_opaque_piece_percent": 33, "daylight_through_a_10_nm_film_percent": 38, "width_of_hyperbolic_range_eV": 0.0, "absorption_of_a_small_sphere_in_water_um2_per_um3": {"400 to 700 nm": 26, "700 to 1350 nm": 5.4}, "mean_interband_ε2_from_800_to_2500_nm": 20}, "structure": {"cell": {"a": 4.324, "b": 10.216, "c": 4.323}, "sites": [["Mg", "2a", 0, 0, 0], ["Pd", "4i", 0, 0.3386, 0], ["Pd", "4j", 0, 0.1621, 0.5], ["In", "2c", 0.5, 0, 0.5]], "relaxed_in": "r²SCAN", "starting_structure": "a calculated one from the Alexandria database"}, "ground_state": {"method": "r²SCAN", "program": "dft", "energy_above_hull_meV_per_atom": 70, "magnetic_order": "none"}, "notes_on_the_results": {"notes": ["The free electrons' plasma energy is 6.44 eV (6.1 along a, 6.9 along b and 6.2 along c). The plasmon is given for light polarised along b, where the crystal conducts best. That polarisation's ε₁ first rises through zero at 6.87 eV, but with an ε₂ of 3.0 that is too damped to count as a plasmon. With such a loss a zero counts only if its width is under a fifth of its energy, and this one's width is 4.33 eV. That polarisation has no plasmon up to 24 eV.", "For light polarised along b, the ε₂ of the transitions between bands is already over 1 at 0.3 eV, the lowest energy that is looked at, so no onset is given.", "At 633 nm, depending on the polarisation, it reflects 64% along a, 57% along b and 64% along c, a contrast of 7 points.", "The absorption of a small sphere of it in water has no strong, clear peak between 0.5 and 5 eV, but rises to 73 μm² per μm³ by 5 eV. The sphere's plasmon needs ε₁ near −3.5 and a small ε₂.", "From 6.01 eV to 6.87 eV, ε₁ is negative for one polarisation and positive for another, and that is the widest of several such stretches. But to count as hyperbolic it has to be larger in size than ε₂ in both, and no such range is 0.05 eV wide. Within that stretch it comes nearest at 6.21 eV, where ε is 0.40 + 3.4i along a, −0.37 + 3.3i along b and 0.27 + 3.3i along c."]}, "run_times": {"this_property": ["r²SCAN single point with independent-particle optics (6 atoms, 600 k-points, 300-point k-mesh for the optics, 99 bands, k·p interpolation between the k-points): 1.8 min on 4 vCPUs (Intel Xeon)."]}}